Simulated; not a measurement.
{"formula": "Na3BP2", "space_group": "P2_1/c", "property": "point defect", "of": {"defect": "Mg on Na's site", "site": ["Na", "4e", 0.2628, 0.7144, 0.1823]}, "method": {"name": "r²SCAN supercell at one k-point, searched from several starting structures in PBEsol, corrected for its size, and set against HSE06's band edges", "program": "VASP 6.6.1, with our DFT code for the band edges and the permittivity, and pydefect 0.10.1 for the correction"}, "notes": ["The remaining notes are on the crystal's structure and ground state.", "The gap in r²SCAN is typically 20 to 30% too narrow, by our tests."], "caution": "Some of these results are doubtful; see the notes after them.", "values": {"host_band_gap_eV": 2.61, "stable_charges": [1, 0], "further_charges_may_be_stable": true, "transition_levels": [{"charges": "+1/0", "above_valence_band_eV": null, "below_conduction_band_eV": null}], "formation_energy_with_fermi_level_at_valence_band_top_eV": {"+1": -0.32, "0": null, "-1": 4.4}, "formation_energy_with_fermi_level_in_mid_gap_eV": 0.99, "growth_for_these_energies": {"favours_the_defect": "most", "chemical_potentials_from_elements_at_0_K_eV": {"Mg": -1.22, "Na": -0.39}, "in_equilibrium_with": ["the phases into which the crystal would decompose, in its place", "solid BP from the Materials Project", "solid Na₃P from the Materials Project", "solid B₆P from the Materials Project", "solid NaMgP from our own calculations"]}, "unpaired_electrons": {"+1": 0, "0": 1}}, "structure": {"cell": {"a": 6.97, "b": 9.227, "c": 9.112, "beta": 110.91}, "sites": [["Na", "4e", 0.2226, 0.0258, 0.3898], ["Na", "4e", 0.2417, 0.0676, 0.9761], ["Na", "4e", 0.2628, 0.7144, 0.1823], ["B", "4e", 0.226, 0.1715, 0.6821], ["P", "4e", 0.002, 0.7241, 0.3644], ["P", "4e", 0.4475, 0.0605, 0.732]], "relaxed_in": "r²SCAN", "starting_structure": "a measured one from the Crystallography Open Database"}, "ground_state": {"method": "r²SCAN", "program": "our DFT code", "energy_above_hull_meV_per_atom": 6, "magnetic_order": "none"}, "notes_on_the_results": {"notes": ["Charges from +1 to −3 were calculated, in a supercell of 72 atoms whose images lie 11.6 Å apart. There, at one mean-value k-point, away from Γ, VASP relaxed 22 defect structures with PBEsol, and then, with r²SCAN, the best at each charge that the defect held. A relaxation stops, often at its first step in the second functional, once it is predicted to gain under 4 meV more in the first or 8 meV in the second, and that gain is counted. One that runs out of steps may have up to 50 meV left. The size correction (after Kumagai and Oba) uses a static permittivity of 7.0 to 12.3 by axis. Of three sites it is on the one that is lowest at a charge of +1, by 0.35 and 0.50 eV in PBEsol. Its other charges were started only there, and on another site its levels may differ.", "Aligned by the mean electrostatic potential, HSE06's valence-band top lies 0.24 eV below r²SCAN's, and its conduction-band bottom 0.06 eV above r²SCAN's, whose gap is 2.31 eV with the supercell's settings. Unless it is said below, a deep level stays put while those edges move, so its depth changes by that edge's shift.", "It isn't known whether the defect can turn negative.", "At a charge of +1, it has 4 P at 2.60 to 2.64 Å and 1 Na at 3.49 Å, where Na had 4 P at 2.81 to 2.87 Å and 1 Na at 3.40 Å. At a charge of 0 the defect has the localised electron. 42% of its orbital is on one B, with 30% in all on two P nearby. The B's 2 bonds to P, of 1.76 to 1.79 Å, lengthen by 0.06 Å. The angle between those two bonds closes from 178° to 150°.", "These energies put the crystal 6 meV per atom above its competing phases of other formulas, which is within the functional's error, so it is taken as level with them, which narrows the chemical potentials' range or fixes them.", "The following capture's numbers are only for information, and aren't settled, since the energy of one of its two charges isn't. At a charge of 0 the defect can capture a hole from the valence-band top, which frees 1.76 eV. The atoms then move, by 3.0 amu^½ Å in mass-weighted distance, and give 0.92 eV to phonons, so the emission peaks at 0.84 eV. Of that relaxation, 0.20 eV is the correction for the cell's size, mostly for the ions' polarisation beyond it. The motion and its forces are only those within the cell. By the forces that set off that motion, the phonons' mean energy is 47 meV, and so the Huang–Rhys factor is 20. That makes the band 0.49 eV wide at half its height in the cold, and 0.58 eV at 300 K. The two states' parabolas cross 0.19 eV up, which is the classical barrier to capture without light. Any error in HSE06's gap passes into these energies.", "At a charge of 0 the electron is loosely trapped. In our tests such ones came out up to 1.1 eV deeper than in HSE06, so that charge's energy and levels aren't settled.", "These numbers aren't settled, and are only for information. With the Fermi level at the valence-band top, the formation energy came out at 1.44 eV at a charge of 0. A localised carrier's energy is from an orbital of the distorted cell without it, and moves with its band edge from r²SCAN to HSE06. Counted from the valence-band top, the runs put the level (+1/0) at 1.76 eV.", "With the Fermi level less than 0.32 eV above the valence-band top its energy is below zero, so it would form until it had pushed the Fermi level back.", "Only the nearest neighbours are listed, so longer bonds may be left out. HSE06 often makes so wide a gap too narrow, by a few tenths of an eV or, in the widest, by over 2 eV, so levels may lie further from one edge or both than is given, and one just inside the true gap may be missed. The edges' error also passes into the formation energies of charged states, and of those with a shallow or localised carrier.", "The remaining notes are on the crystal's structure and ground state.", "An estimate puts this formula's other structure higher. It rests on a stored DFT result in our DFT code's r²SCAN+rVV10, shifted by a fit to the scale of our DFT code's r²SCAN. Only the shift depends on a structure that a learned potential relaxed."], "on_the_method": {"known_error": "Twenty donors' levels were 0.15 eV from measured ones on average, but the seven deeper than 0.1 eV were 0.4 off and the worst 1.4; formation energies were 0.5 eV off for Schottky and Frenkel pairs, nearly all in halides, and a like calculation of neutral oxygen vacancies was 0.8 eV off."}}, "run_times": {"this_property": ["Our DFT code, r²SCAN single point (24 atoms, 20 k-points): 23 s on 4 vCPUs (AMD EPYC 7R43).", "Our DFT code, HSE06 single point with band energies (24 atoms, 20 k-points, bands at 4 k-points): 3.0 min on 32 vCPUs (Intel Xeon).", "Our DFT code, r²SCAN single point with band energies (24 atoms, 40 k-points, bands at 4 k-points): 9 s on 16 vCPUs (AMD EPYC).", "Our DFT code, r²SCAN DFPT Γ-point phonons, permittivity and Born charges with their ground state (24 atoms, 24 k-points, further k-points of its own for the field's response): 60 s on 16 vCPUs (AMD EPYC).", "pydefect, finite-size charge corrections, 29 runs: 2 to 3 s each on 4 vCPUs (AMD EPYC), summing to 63 s.", "Its runs, timed or not, include those on the perfect crystal, and any on an element, but not those behind its hull of competing phases."]}}